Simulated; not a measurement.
{"formula": "In4SnTe3", "space_group": "I4/mcm", "property": "band gap", "method": {"name": "HSE06, without phonons or spin–orbit coupling, but for the values that name the coupling", "program": "dft", "known_error": "In our tests HSE06 closed several narrow gaps, of up to 0.3 eV, and an optical one of 0.75 eV. A zero can also be false where the real crystal has a lower symmetry."}, "notes": ["The calculation keeps the crystal's symmetry, so it could miss a gap that needs orbitals or charges to order, or atoms to pair."], "values": {"band_gap_eV": 0.0, "band_gap_with_spin_orbit_eV": 0.0}, "structure": {"cell": {"a": 8.69, "c": 12.648}, "sites": [["In", "16l", 0.1461, 0.6461, 0.1649], ["Sn", "4c", 0, 0, 0], ["Te", "4a", 0, 0, 0.25], ["Te", "8h", 0.3358, 0.8358, 0]], "relaxed_in": "r²SCAN+rVV10", "starting_structure": "a calculated one from the Open Quantum Materials Database"}, "ground_state": {"method": "r²SCAN+rVV10", "program": "dft", "energy_above_hull_meV_per_atom": 112, "band_gap_eV": 0.0, "band_gap_with_spin_orbit_eV": 0.0, "magnetic_order": "none"}, "notes_on_the_results": {"notes": ["The valence and conduction bands overlap, by at least 0.52 eV.", "When HSE06 is made self-consistent with spin–orbit coupling, any gap is still under 0.05 eV."]}, "run_times": {"this_property": ["HSE06 single point with band energies (16 atoms, 3×3×3 k-mesh, bands at 8 k-points): 61 s on 16 vCPUs (Intel Xeon).", "HSE06+SOC single point with band energies (16 atoms, 3×3×3 k-mesh, bands at 2 k-points): 5.2 min on 16 vCPUs (Intel Xeon).", "Together these used 1.7 vCPU-hours."]}}